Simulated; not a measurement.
{"material": "amorphous MgSiO₃ on Si", "family": "amorphous insulators on silicon, germanium and other cubic channels", "design": {"channel": "Si", "host": "Mg", "guest": "Si", "share": 0.5, "nitrogen": 0}, "what": "one cell of amorphous MgSiO₃", "formula": "Mg24O72Si24", "method": "Quenched from the melt with the learned potential PET-MAD, which also gave the vibrations, and relaxed with its cell in r²SCAN (our DFT code). The gap with vibrations is from one snapshot, so its difference from the gap at rest is noisy. A gap is at Γ. It passes over one filled level for every 20 anions, and up to as many empty ones that are spread over fewer than ten atoms. The optical permittivity is from r²SCAN in VASP.", "check_against_measurements": {"summary": "This method failed its check, against internal photoemission from one group on 12 channels and photoemission from seven groups on silicon. Between channels, a change in the insulator's conduction edge over the channel's valence edge was 0.68 eV off (root mean square), where 0.5 was allowed and predicting no change gives 0.70. A change of insulator was 0.69 eV off for electrons, against 0.64, and 0.87 for holes, against 0.92. Without silica, both were about twice as far off as predicting no change. Against internal photoemission, the conduction edges of insulators other than silica lay 0.5 eV too low on silicon, on average, and 0.5 eV too high on germanium. Barriers for holes were 0.7 eV too high on average, and Al₂O₃'s and HfO₂'s on silicon 0.9 to 2.3 eV too high. Nine of the alloy channels weren't compared, SiGe among them. The channel's gap, which the barrier for electrons subtracts, is unchecked, as are the density, the permittivity and the bonds.", "properties": {}}, "caveats": ["By our own rule, a cell is partly crystallised if its cations' strongest Bragg peak is over half a perfect crystal's. Glassy ones have 0.15 to 0.4 of it, and some lie between.", "The hybrid's gaps of these glasses can miss those of real films by about 2 eV either way. Silica's is 9.9 eV against a measured 8.9 (Afanas'ev and Stesmans, 2000)."], "quench_ps": 14.1, "partly_crystallised": false, "density_g_cm3": 2.587, "optical_permittivity_zz": 2.39, "gap_ev": {"r2scan": 4.572, "hse06": 5.672, "dielectric_dependent_pbe0": 8.116, "dielectric_dependent_pbe0_with_vibrations": 8.041}, "cations": {"Mg": {"anions_around": 4.667, "median_bond_angstrom": 2.024}, "Si": {"anions_around": 4.0, "median_bond_angstrom": 1.63}}, "largest_force_left_ev_angstrom": 0.07, "structure_from_learned_potential": {"lattice_angstrom": [[11.569, 0.0, 0.0], [0.0, 11.569, 0.0], [0.0, 0.0, 11.569]], "sites_fractional": [["O", 0.6384, 0.8983, 0.5899], ["O", 0.6516, 0.0039, 0.3934], ["O", 0.0589, 0.3245, 0.7805], ["O", 0.5036, 0.0811, 0.5634], ["O", 0.6663, 0.3683, 0.0543], ["Mg", 0.0955, 0.7043, 0.1802], ["Mg", 0.9303, 0.3971, 0.2389], ["O", 0.4927, 0.3198, 0.2133], ["O", 0.3249, 0.2224, 0.5745], ["Si", 0.787, 0.3234, 0.0036], ["O", 0.1125, 0.7796, 0.8165], ["O", 0.8954, 0.9755, 0.0353], ["Mg", 0.5093, 0.4747, 0.5371], ["O", 0.9841, 0.6823, 0.4386], ["Mg", 0.8787, 0.4496, 0.7417], ["O", 0.7579, 0.1889, 0.9569], ["Mg", 0.2591, 0.1714, 0.7204], ["O", 0.3155, 0.9109, 0.6558], ["O", 0.5873, 0.5117, 0.3903], ["Mg", 0.6922, 0.7411, 0.5123], ["Mg", 0.5141, 0.6709, 0.3007], ["Si", 0.3748, 0.9285, 0.7796], ["Mg", 0.0096, 0.3554, 0.9733], ["Si", 0.6281, 0.1429, 0.9234], ["Mg", 0.8279, 0.0113, 0.885], ["O", 0.4912, 0.2666, 0.4282], ["O", 0.9985, 0.8324, 0.1878], ["O", 0.1714, 0.3407, 0.1663], ["Mg", 0.4263, 0.6848, 0.8355], ["O", 0.8835, 0.2662, 0.6631], ["Si", 0.9902, 0.2049, 0.7329], ["O", 0.3345, 0.6794, 0.6901], ["O", 0.3127, 0.8475, 0.8831], ["Si", 0.1734, 0.4048, 0.8093], ["O", 0.7396, 0.3621, 0.4883], ["Mg", 0.0735, 0.6192, 0.8519], ["Si", 0.8322, 0.728, 0.7626], ["O", 0.0938, 0.1382, 0.6605], ["O", 0.0632, 0.5324, 0.2066], ["O", 0.5662, 0.1129, 0.0493], ["Mg", 0.0235, 0.0782, 0.9892], ["Mg", 0.0639, 0.025, 0.537], ["Si", 0.1729, 0.8431, 0.9261], ["Si", 0.1898, 0.47, 0.223], ["O", 0.4257, 0.4358, 0.9907], ["Si", 0.2659, 0.5764, 0.6235], ["O", 0.4056, 0.6619, 0.9947], ["O", 0.3356, 0.2138, 0.0412], ["O", 0.954, 0.5152, 0.6056], ["O", 0.179, 0.7607, 0.0376], ["Si", 0.9141, 0.937, 0.1696], ["O", 0.8538, 0.3865, 0.8962], ["Si", 0.7237, 0.4733, 0.4065], ["Mg", 0.6535, 0.8867, 0.762], ["Si", 0.5079, 0.0197, 0.1379], ["O", 0.3997, 0.9614, 0.074], ["O", 0.9512, 0.1194, 0.8358], ["O", 0.6413, 0.7776, 0.3542], ["O", 0.5477, 0.2446, 0.8754], ["O", 0.1509, 0.9775, 0.9493], ["Si", 0.4511, 0.2234, 0.2996], ["Mg", 0.1928, 0.8009, 0.668], ["O", 0.1121, 0.2184, 0.9939], ["Si", 0.4096, 0.5459, 0.0739], ["O", 0.5909, 0.9187, 0.1834], ["O", 0.6924, 0.6921, 0.7815], ["O", 0.5251, 0.3175, 0.6368], ["O", 0.2874, 0.3283, 0.7977], ["O", 0.3815, 0.7691, 0.2319], ["O", 0.7106, 0.472, 0.7005], ["Si", 0.4637, 0.2158, 0.5594], ["O", 0.0994, 0.861, 0.5357], ["O", 0.5124, 0.5658, 0.168], ["O", 0.7842, 0.5913, 0.4617], ["Si", 0.1065, 0.7433, 0.4608], ["Mg", 0.3525, 0.7977, 0.0719], ["O", 0.1756, 0.6583, 0.551], ["O", 0.9238, 0.0741, 0.4567], ["Mg", 0.4931, 0.2908, 0.0448], ["O", 0.5755, 0.6397, 0.5984], ["O", 0.2849, 0.541, 0.1464], ["O", 0.1244, 0.4727, 0.9225], ["O", 0.9499, 0.2632, 0.347], ["O", 0.1802, 0.519, 0.7221], ["Mg", 0.2786, 0.3431, 0.459], ["Mg", 0.6189, 0.4399, 0.1988], ["O", 0.9122, 0.6299, 0.8169], ["Si", 0.2352, 0.086, 0.3019], ["Mg", 0.4565, 0.381, 0.8264], ["Mg", 0.4489, 0.7934, 0.6014], ["Mg", 0.698, 0.3013, 0.6466], ["O", 0.289, 0.9608, 0.3315], ["O", 0.658, 0.0285, 0.8508], ["O", 0.7999, 0.9125, 0.2473], ["Si", 0.9831, 0.1284, 0.3422], ["Mg", 0.8443, 0.2236, 0.4943], ["O", 0.2244, 0.4519, 0.3538], ["O", 0.1221, 0.102, 0.3845], ["Si", 0.672, 0.902, 0.2974], ["O", 0.392, 0.7775, 0.4478], ["O", 0.5115, 0.542, 0.7885], ["O", 0.8956, 0.3206, 0.0947], ["O", 0.1963, 0.1063, 0.1692], ["O", 0.8244, 0.8615, 0.7982], ["Mg", 0.3041, 0.0587, 0.9776], ["Si", 0.6261, 0.5804, 0.7202], ["O", 0.8454, 0.7235, 0.6171], ["O", 0.4792, 0.0956, 0.2527], ["O", 0.7141, 0.135, 0.5745], ["Si", 0.6346, 0.0296, 0.5312], ["O", 0.9652, 0.0625, 0.2216], ["O", 0.3589, 0.0617, 0.8163], ["Si", 0.9026, 0.6172, 0.535], ["Si", 0.2088, 0.2302, 0.0931], ["Si", 0.3162, 0.8208, 0.3413], ["O", 0.1825, 0.7581, 0.3422], ["O", 0.3111, 0.2038, 0.332], ["O", 0.4909, 0.8462, 0.7721], ["O", 0.3409, 0.4812, 0.5583], ["O", 0.7736, 0.453, 0.2784]]}, "structure_after_r2scan": {"lattice_angstrom": [[11.806, -0.082, 0.1], [-0.082, 11.006, 0.113], [0.1, 0.113, 11.905]], "sites_fractional": [["O", 0.6362, 0.8878, 0.5808], ["O", 0.6603, 0.0081, 0.3875], ["O", 0.0533, 0.3222, 0.7816], ["O", 0.5018, 0.0713, 0.5452], ["O", 0.6709, 0.3723, 0.0575], ["Mg", 0.0993, 0.7149, 0.1821], ["Mg", 0.9309, 0.4077, 0.2379], ["O", 0.4934, 0.3246, 0.2121], ["O", 0.3191, 0.2116, 0.5683], ["Si", 0.7897, 0.3262, 0.0087], ["O", 0.1258, 0.776, 0.8195], ["O", 0.9063, 0.9742, 0.0398], ["Mg", 0.5086, 0.4653, 0.5266], ["O", 0.9879, 0.6782, 0.443], ["Mg", 0.8697, 0.4411, 0.7436], ["O", 0.7588, 0.1838, 0.9673], ["Mg", 0.2564, 0.1434, 0.711], ["O", 0.2887, 0.9527, 0.6775], ["O", 0.5901, 0.5153, 0.3853], ["Mg", 0.6948, 0.7352, 0.5074], ["Mg", 0.5204, 0.6661, 0.2947], ["Si", 0.378, 0.9393, 0.7775], ["Mg", 0.008, 0.3588, 0.9758], ["Si", 0.6301, 0.1426, 0.9311], ["Mg", 0.8254, 0.0076, 0.8972], ["O", 0.4785, 0.2743, 0.4249], ["O", 0.0074, 0.8467, 0.2032], ["O", 0.1731, 0.3401, 0.1696], ["Mg", 0.4197, 0.6881, 0.8368], ["O", 0.8794, 0.2595, 0.6684], ["Si", 0.9869, 0.1994, 0.7332], ["O", 0.3356, 0.6844, 0.6862], ["O", 0.3243, 0.8456, 0.8788], ["Si", 0.1719, 0.3952, 0.8087], ["O", 0.7298, 0.3584, 0.4886], ["Mg", 0.066, 0.6137, 0.8324], ["Si", 0.8268, 0.7291, 0.7534], ["O", 0.0864, 0.1344, 0.6585], ["O", 0.0704, 0.5383, 0.2064], ["O", 0.5634, 0.116, 0.0542], ["Mg", 0.0343, 0.0699, 0.9751], ["Mg", 0.0591, 0.0284, 0.5331], ["Si", 0.1884, 0.8419, 0.9233], ["Si", 0.1944, 0.4738, 0.223], ["O", 0.4262, 0.4361, 0.9898], ["Si", 0.2696, 0.575, 0.6224], ["O", 0.4136, 0.6711, 0.9968], ["O", 0.3338, 0.2163, 0.0466], ["O", 0.9476, 0.507, 0.6076], ["O", 0.1875, 0.7706, 0.0428], ["Si", 0.9168, 0.9451, 0.1743], ["O", 0.8566, 0.3879, 0.9007], ["Si", 0.7222, 0.4726, 0.4033], ["Mg", 0.6525, 0.8936, 0.7535], ["Si", 0.5062, 0.0185, 0.1447], ["O", 0.4004, 0.9596, 0.0827], ["O", 0.9512, 0.111, 0.8375], ["O", 0.6411, 0.7735, 0.3552], ["O", 0.5574, 0.251, 0.8803], ["O", 0.1693, 0.9854, 0.9352], ["Si", 0.4449, 0.2271, 0.2989], ["Mg", 0.1978, 0.8093, 0.665], ["O", 0.1113, 0.2216, 0.9984], ["Si", 0.4151, 0.5477, 0.0731], ["O", 0.5923, 0.9165, 0.1862], ["O", 0.6884, 0.6918, 0.7705], ["O", 0.5184, 0.3073, 0.6294], ["O", 0.2812, 0.3123, 0.7983], ["O", 0.3858, 0.7666, 0.2501], ["O", 0.7043, 0.4607, 0.7061], ["Si", 0.4545, 0.2088, 0.5512], ["O", 0.1031, 0.8619, 0.5354], ["O", 0.5175, 0.5678, 0.1617], ["O", 0.7878, 0.5902, 0.4602], ["Si", 0.1097, 0.7389, 0.4642], ["Mg", 0.3506, 0.7914, 0.0918], ["O", 0.1757, 0.6531, 0.5541], ["O", 0.9211, 0.0747, 0.4576], ["Mg", 0.4982, 0.2934, 0.0487], ["O", 0.5763, 0.628, 0.5949], ["O", 0.2925, 0.5452, 0.146], ["O", 0.1265, 0.473, 0.9156], ["O", 0.9477, 0.2788, 0.3553], ["O", 0.1844, 0.5114, 0.7181], ["Mg", 0.2746, 0.344, 0.4572], ["Mg", 0.6254, 0.4417, 0.1979], ["O", 0.907, 0.6293, 0.8068], ["Si", 0.2262, 0.0891, 0.3001], ["Mg", 0.4457, 0.3721, 0.8316], ["Mg", 0.4671, 0.7804, 0.5968], ["Mg", 0.6855, 0.2918, 0.6461], ["O", 0.284, 0.9642, 0.3353], ["O", 0.6571, 0.0217, 0.8632], ["O", 0.7987, 0.9065, 0.2389], ["Si", 0.9778, 0.1378, 0.3457], ["Mg", 0.8438, 0.2261, 0.5026], ["O", 0.2276, 0.4584, 0.3507], ["O", 0.1148, 0.1098, 0.3804], ["Si", 0.6749, 0.9017, 0.294], ["O", 0.3787, 0.7909, 0.4663], ["O", 0.5052, 0.5411, 0.7881], ["O", 0.8945, 0.3301, 0.0974], ["O", 0.19, 0.1005, 0.1707], ["O", 0.8207, 0.8674, 0.7909], ["Mg", 0.3221, 0.0615, 0.9742], ["Si", 0.62, 0.5727, 0.7188], ["O", 0.8429, 0.725, 0.6122], ["O", 0.478, 0.0934, 0.2579], ["O", 0.7105, 0.1268, 0.5768], ["Si", 0.6332, 0.0246, 0.5214], ["O", 0.952, 0.0785, 0.2273], ["O", 0.386, 0.0744, 0.8231], ["Si", 0.9013, 0.614, 0.5356], ["Si", 0.2066, 0.2285, 0.0932], ["Si", 0.3155, 0.8206, 0.3531], ["O", 0.1852, 0.7531, 0.3482], ["O", 0.307, 0.2087, 0.3261], ["O", 0.4875, 0.8545, 0.7504], ["O", 0.3436, 0.4811, 0.5535], ["O", 0.7732, 0.4547, 0.2791]]}, "run_times": ["r²SCAN and HSE06 on the channel's crystal in our DFT code (8 atoms): 26 s on 16 vCPUs (Intel Xeon).", "melt, quench and vibrations of the glass with PET-MAD, 6 runs (120 atoms): 3,242 to 4,259 s each on 4 vCPUs (AMD EPYC).", "r²SCAN relaxation of the glass in our DFT code, 6 runs (120 atoms): 161 to 710 s each on 16 vCPUs (Intel Xeon).", "levels of the glass in our DFT code, once with HSE06 and twice with dielectric-dependent PBE0, 6 runs (120 atoms): 285 to 844 s each on 16 vCPUs (AMD EPYC, Intel Xeon).", "melt and quench of the insulator on the channel with PET-MAD, 10 runs (239 atoms): 535 to 1,607 s each on 16 vCPUs (AMD EPYC, Intel Xeon).", "r²SCAN relaxation of the stack in our DFT code, 10 runs (239 atoms): 102 to 289 s each on 16 vCPUs (AMD EPYC, Intel Xeon)."]}